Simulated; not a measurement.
{"formula": "H", "space_group": "Pa-3", "property": "relaxed structure and formation energy", "method": {"name": "r²SCAN+rVV10", "program": "dft", "known_error": "On crystals of molecules or chains in our tests, it missed measured formation enthalpies by 0.07 eV per atom and volumes by 3% on average. Its competing phases and elements may have used any of our builds. Put on one zero, their energies agreed within 0.13 meV per atom in nine of ten, but about one magnetic run in fifty ended in another state."}, "notes": ["A learned potential took the relaxation's first steps, and DFT finished it. No distortion of lower symmetry was looked for, except any that an order of spins or orbitals brings, so the crystal may be unstable against one.", "The hull is built from a list of measured and predicted phases of these elements, in the same method. Most of those were relaxed by a learned potential and then loosely by DFT, which in a few left the potential's cell as it was.", "In a crystal of molecules, the gap in r²SCAN+rVV10 was typically 35 to 45% narrower than by G₀W₀ in our tests."], "structure": {"cell": {"a": 4.563}, "sites": [["H", "8c", 0.047, 0.047, 0.047]], "relaxed_in": "r²SCAN+rVV10", "before_relaxation": {"source": "a calculated one from the Materials Cloud three-dimensional crystals database, as copied in the data set Massive Atomic Diversity", "space_group": "Pa-3", "cell": {"a": 4.718}, "sites": [["H", "8c", 0.0465, 0.0465, 0.0465]]}}, "values": {"formation_energy_eV_per_atom": -0.006, "energy_above_hull_meV_per_atom": 0, "cohesive_energy_eV_per_atom": 2.34, "band_gap_eV": 10.07, "gap_is_direct": false, "least_direct_gap_eV": 10.56, "density_g_per_cm3": 0.14, "volume_Å3_per_atom": 11.88, "magnetic_order": "none", "dimensions_of_bonding": 0, "is_polar": false, "nearest_neighbours_Å": {"H–H": 0.74}, "neighbours": {"H": "1 H at 0.74 Å"}}, "measured": ["Measured on H2 (solid, P63/mmc): band gap 15.0 eV (solid molecular hydrogen).", "Measured on H2 (P63/mmc): band gap 14.5 eV (vacuum-ultraviolet absorption).", "Measured on H2 (solid, P63/mmc): cohesive energy 2.25 eV per atom (heat of atomization at melting point).", "Measured on H2 (solid, P63/mmc): density 86.79 kg/m³ (13.947 K, at the triple point).", "Measured on H2 (hexagonal, P63/mmc): density 0.089 g/cm³.", "Measured on H2 (solid, P63/mmc): density 88.136 kg/m³ (10 K, para-hydrogen).", "Measured on H2 (solid, P63/mmc): optical gap 10.9 eV (electronic excitation threshold at zero pressure)."], "notes_on_the_results": {"notes": ["The strongest bonds, judged by their lengths, form separate H₂ groups, and the shortest contact between those is H–H at 2.94 Å.", "The formation energy is relative to H₂ molecules.", "Another structure of this formula, one from the Materials Project in space group I4/mmm, lies 2 meV per atom above the crystal, which counts as a tie, and its volume is about 3% larger.", "No moments survive from a start with parallel spins.", "The band gap is indirect, from X to R. The least direct gap lies at R."]}, "run_times": {"relaxation_and_ground_state": ["r²SCAN+rVV10 single point (8 atoms, 5×5×5 k-mesh, spin-polarised): 5 s on 4 vCPUs (AMD EPYC).", "r²SCAN+rVV10 relaxation, 2 runs (8 atoms): 6 s (432 k-points, 2 steps) and 8 s (5×5×5 k-mesh, 9 steps) on 4 vCPUs (AMD EPYC).", "r²SCAN+rVV10 single point with band energies, 3 runs (8 atoms, 5×5×5 k-mesh): from 4 s (bands at 65 k-points) to 5 s (bands at 11 k-points) on 4 vCPUs (AMD EPYC), summing to 13 s.", "Together these used 2.1 vCPU-minutes."]}}